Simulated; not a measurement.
{"formula": "Ag4GeSb3Te8", "space_group": "R-3m", "property": "Mössbauer parameters", "of": {"nucleus": "121Sb"}, "method": {"name": "r²SCAN+rVV10", "program": "dft", "known_error": "In our tests its isomer shifts missed 16 measured ones by 0.5 mm/s on average, and its quadrupole couplings missed 83 measured ones of various elements, three of them Sb's, by 10% in the median."}, "notes": ["The parameters are for atoms at rest. Velocities are for the γ ray of 37.13 keV. The coupling is eQVzz, for the ground level's tabulated quadrupole moment Q of −543 mb (Stone, IAEA, INDC(NDS)-0833, 2021).", "The isomer shift is against InSb, from the density at the nucleus by a straight line that is fitted to the measured shifts of 16 sites. In our tests that line put InSb itself at +0.47 mm/s, and not at zero. How well it ranks similar crystals hasn't been tested.", "Spin–orbit coupling is left out, which can move the gradients at and beside Sb and Te. In our tests it moved some heavy elements' by next to nothing, and Bi's in Bi₂Se₃ by over half."], "caution": "Some of these results are doubtful; see the notes after them.", "values": {"sites": {"Sb": {"isomer_shift_mm_per_s": -5.43, "quadrupole_coupling_mm_per_s": -0.54, "Vzz_1e21_V_per_m2": 1.23, "asymmetry": 0.05, "Vzz_axis": "towards a neighbouring Te"}}}, "structure": {"cell": {"a": 8.544, "c": 20.531}, "sites": [["Ag", "3a", 0, 0, 0], ["Ag", "9e", 0.5, 0, 0], ["Ge", "3b", 0, 0, 0.5], ["Sb", "9d", 0.5, 0, 0.5], ["Te", "6c", 0, 0, 0.2545], ["Te", "18h", 0.1636, 0.8364, 0.5862]], "relaxed_in": "r²SCAN+rVV10", "starting_structure": "a calculated one from the Alexandria database"}, "ground_state": {"method": "r²SCAN+rVV10", "program": "dft", "energy_above_hull_meV_per_atom": 13, "magnetic_order": "none"}, "notes_on_the_results": {"notes": ["At Sb, a coarser mesh of k-points changes the quadrupole coupling by 0.11 mm/s.", "By Löwdin's projections, Sb's valence shell holds 1.90 s and 2.77 p electrons, of which the p orbital along the axis of Vzz holds 0.92 electrons, and the two across it 0.93 each on average. These counts move charge from anions to cations, so they compare only between sites with like neighbours, and to about 0.03 electron. In our tests an imbalance of under 0.2 electron followed the gradient poorly. In a few test crystals an s electron was worth about −19 mm/s of shift, and a p electron +1."]}, "run_times": {"this_property": ["r²SCAN+rVV10 single point with electric field gradients, 2 runs (16 atoms): 22 s (448 k-points) and 27 s (6×6×6 k-mesh) on 16 vCPUs (Intel Xeon).", "r²SCAN+rVV10 single point (16 atoms, 8×8×8 k-mesh): 80 s on 16 vCPUs (Intel Xeon).", "Together these used 34 vCPU-minutes."]}}